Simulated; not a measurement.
{"formula": "Cu", "space_group": "Fm-3m", "property": "relaxed structure and ground state", "method": {"name": "PBE+D3", "program": "dft", "in_general": "The crystal is relaxed with density functional theory in a plane-wave PAW code, using PBE+D3, with spin. That is PBE, a GGA functional, with the D3(BJ) correction for dispersion forces. DFT starts from a learned potential's guess (PET-MAD or PET-OMat) where that lies near the starting structure, and from the starting structure too where the guess goes far. A few collinear magnetic orders are tried wherever a moment survives, and the relaxation keeps the starting symmetry unless such an order lowers it. All this is at 0 K, for perfectly ordered crystals, without zero-point energy, spin–orbit coupling or a Hubbard U."}, "values": {"volume_Å3_per_atom": 11.31, "density_g_per_cm3": 9.33, "formation_energy_eV_per_atom": 0.0, "band_gap_eV": 0.0, "magnetic_order": "none"}, "structure": {"cell": {"a": 3.563}, "sites": [["Cu", "4a", 0, 0, 0]], "relaxed_in": "PBE+D3", "starting_structure": "a measured one from the Crystallography Open Database", "before_relaxation": {"space_group": "Fm-3m", "cell": {"a": 3.613}, "sites": [["Cu", "4a", 0, 0, 0]]}}, "measured": ["Measured at 293 K: a = 3.613 Å (Suh et al., Journal of Materials Science, 1988; COD 9013014). The relaxed volume is 4.1% smaller."], "notes_on_the_results": {"notes": ["Relaxed Cu: space group Fm-3m, 1 atom in the primitive cell, 11.31 Å³ per atom, 9.33 g/cm³", "Neighbours: Cu has 12 Cu at 2.52 Å [cuboctahedron].", "Formation energy: 0.000 eV per atom, from fcc Cu (space group Fm-3m).", "Magnetism: no moments. No lower state came from starting with parallel spins.", "Band gap (PBE+D3): none, so it is a metal. The density of states at the Fermi level, averaged over about 0.1 eV, is 0.30 per eV per atom."]}, "run_times": {"this_calculation": ["PBE+D3 single point, 3 runs (1 atom): from 1 s (9×9×9 k-mesh, spin-polarised) to 1 s (17×17×17 k-mesh, light settings) on 4 vCPUs (AMD EPYC), summing to 3 s.", "PBE+D3 relaxation, 2 runs (1 atom): 3 s (20×20×20 k-mesh, 5 steps) and 4 s (26×26×26 k-mesh, 4 steps) on 4 vCPUs (AMD EPYC).", "PBE+D3 single point with band energies (1 atom, 16×16×16 k-mesh, bands at 515 k-points): 1 s on 4 vCPUs (AMD EPYC).", "s-dftd3, D3 dispersion energies at several volumes (1 atom): 1 s on 4 vCPUs (Intel Xeon).", "Together these used 48 vCPU-seconds."]}}